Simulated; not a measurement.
{"material": "amorphous SiO₂/largely crystalline HfO₂ with an oxide layer of 50% Bi and 50% Rb", "family": "dipole layers between amorphous silica and largely crystalline hafnia", "design": {"dopant": "Rb", "codopant": "Bi", "share": 50}, "added_cations_1e14_per_cm2": {"Bi": 3.63, "Rb": 3.63}, "method": "Learned potentials made this structure. NEP89 quenched the two films, and PET-MAD relaxed them, and then, with every mass set to 25 u, melted the middle of the stack at 5000 K, held it at 3200 K for 4.5 ps, cooled it to 1400 K in 9 ps and then to 100 K, and relaxed it. r²SCAN at 500 eV (PAW, Γ point, dipole correction) then relaxed it for up to 12 steps, towards 0.12 eV/Å. Atoms tagged 0 stayed where the potentials put them, and those tagged 2 moved as one body. The undoped stacks' and crystalline oxides' values were calculated beforehand in the DFT code, with the same PAW files. A threshold shift is the vacuum step of a blank, which is the same stack with a layer of HfO₂, less this stack's.", "check_against_measurements": "This method missed its check: for six elements, differences between mean shifts were 0.32 V off, where 0.25 was allowed and predicting no change gives 0.44. That supports a large change's direction, and not its size. The other quantities are unchecked. No measured shift was compared for Bi. No measured shift was compared for Rb.", "limits": "There is no silicon channel, gate metal or fixed charge, and the layer was put at the interface by hand. The potentials have no explicit long-range electrostatics. PET-MAD's energies favour large dipoles more than r²SCAN's do, so it probably exaggerates differences between layers. The slab's free faces can set its gap. The melt's height is fixed by an assumed volume for each oxide, which the added thickness mostly repeats.", "note": "This is one small glass. Its step scatters from glass to glass by 0.6 to 1.2 V, depending on the layer, so only the mean of many is a prediction. A state's shares are as the DFT code divides it among the atoms, and another division would give other shares.", "zero_of_the_shifts": "The blank only adds HfO₂ to HfO₂, which should shift nothing, yet its vacuum step lies 0.26 ± 0.05 V from that of the stack with no layer, for an unknown cause. So the zero of these shifts is unsure by about that much, and those from the blank were mostly more negative than the measured ones.", "threshold_shift_of_all_cells_V": {"mean": -1.422, "standard_error": 0.084, "cells": 125, "mean_from_the_stack_with_no_layer": -1.171}, "r2SCAN": {"vacuum_step_hafnia_less_silica_eV": -1.286, "slab_gap_eV": 3.297, "highest_filled_state_shares": {"O": 0.79, "Si": 0.01, "Hf": 0.03, "Bi": 0.16, "Rb": 0.01}, "lowest_empty_state_shares": {"O": 0.44, "Si": 0.0, "Hf": 0.12, "Bi": 0.43, "Rb": 0.01}, "threshold_shift_V": 0.518, "largest_force_left_eV_per_angstrom": 0.057, "dopants": {"Bi": {"effective_coordination_number": 3.85, "oxygen_bond_angstrom": 2.208, "share_of_its_oxygens_on_Si": 0.27, "share_of_its_oxygens_on_Hf": 0.73}, "Rb": {"effective_coordination_number": 5.06, "oxygen_bond_angstrom": 2.881, "share_of_its_oxygens_on_Si": 0.35, "share_of_its_oxygens_on_Hf": 0.65}}, "Si_O_Si_bridges": 44, "oxygens_on_one_Si": 7, "O_O_bonds": 0}, "structure_from_the_learned_potentials": {"cell_angstrom": [10.5, 10.5, 30.0], "elements": "O Si Si O O Si Si O O Si O O O O O O Si Si O O O O O Si O O O O O Si O O Si Si Si O O O O O Si O Si O O Si O Si O O O O O O Si Si Si O Si O Si O O O O O Si Si Si O O O O O Hf O O O O O Hf O Hf O Hf O O O O Hf O O O O O Hf O Hf Hf O Hf O O Hf Hf O O O O Hf O O Hf O O Hf Hf O Hf Hf O Hf Hf O O O Hf O O O O Hf O Hf O O Hf Hf O O O O O O Bi Bi O O O O O Bi O Rb Rb O O Rb Rb Bi", "tags": "1000100101101101111100110000111110100111001011001001100111001011001001112222122121212212112222211222212112121122122112121111112121122112221111111111111111111111", "positions_angstrom": [[1.203, 3.219, 10.904], [0.858, 0.258, 6.764], [0.683, 7.931, 6.416], [0.767, 7.976, 8.046], [8.978, 3.44, 10.729], [5.648, 7.048, 6.671], [1.409, 3.101, 6.829], [3.988, 5.895, 12.546], [6.904, 7.275, 5.619], [3.796, 0.961, 11.708], [9.191, 6.668, 12.019], [8.52, 2.298, 8.292], [3.776, 2.021, 12.92], [5.294, 0.334, 11.615], [2.857, 6.079, 8.136], [0.188, 9.526, 12.281], [2.37, 6.215, 12.367], [3.308, 1.581, 14.445], [8.053, 10.053, 11.668], [1.912, 8.859, 10.324], [10.346, 3.455, 6.571], [1.143, 9.414, 5.882], [2.769, 10.31, 12.222], [9.627, 10.143, 11.198], [4.306, 6.373, 6.015], [8.108, 4.556, 7.07], [7.948, 8.412, 7.703], [8.141, 2.042, 5.819], [10.069, 1.169, 10.956], [7.88, 2.771, 9.701], [3.843, 2.749, 15.405], [2.034, 6.062, 10.771], [5.104, 6.827, 11.725], [8.178, 8.204, 6.082], [6.694, 0.078, 10.874], [1.36, 10.481, 8.287], [1.685, 6.778, 5.888], [3.258, 1.644, 10.322], [6.426, 9.478, 9.709], [2.146, 7.805, 12.74], [8.206, 0.493, 6.372], [6.148, 6.028, 7.819], [10.278, 2.699, 11.439], [6.993, 0.261, 7.467], [1.554, 5.339, 13.397], [1.742, 9.12, 11.921], [1.627, 2.932, 8.416], [8.802, 3.104, 6.895], [9.91, 9.386, 9.797], [5.395, 8.51, 7.4], [6.852, 3.969, 9.321], [10.23, 2.834, 13.018], [4.482, 6.732, 10.185], [9.749, 0.4, 6.886], [2.838, 5.842, 6.542], [2.408, 2.967, 9.85], [8.078, 6.232, 11.07], [6.563, 6.024, 11.567], [6.639, 9.308, 8.136], [1.596, 1.596, 6.196], [0.157, 2.286, 14.52], [2.412, 4.269, 6.256], [5.301, 8.146, 12.572], [7.1, 1.535, 10.323], [9.667, 7.594, 5.893], [8.064, 9.692, 5.377], [3.233, 5.796, 9.69], [0.899, 9.18, 9.137], [7.376, 5.182, 8.387], [8.246, 6.078, 9.466], [1.66, 1.566, 14.506], [3.483, 4.184, 9.808], [4.531, 6.556, 22.811], [4.201, 8.305, 24.622], [3.053, 10.056, 24.196], [7.01, 4.806, 24.576], [5.854, 4.857, 20.937], [9.454, 8.309, 24.619], [7.053, 10.059, 22.616], [3.255, 6.641, 18.876], [0.389, 1.306, 23.09], [8.401, 4.897, 20.915], [5.646, 4.805, 23.098], [4.158, 4.686, 17.24], [3.056, 3.055, 24.194], [1.758, 4.811, 24.572], [6.24, 1.314, 20.657], [7.059, 6.55, 22.614], [1.115, 1.292, 20.814], [7.242, 9.873, 20.456], [4.529, 3.056, 22.803], [4.527, 10.058, 22.812], [9.78, 6.559, 22.806], [1.756, 1.306, 24.562], [9.453, 4.811, 24.623], [4.491, 8.391, 19.158], [3.635, 8.535, 17.22], [8.309, 6.556, 24.199], [5.644, 1.308, 23.101], [9.451, 1.302, 24.618], [8.307, 3.057, 24.204], [6.08, 3.446, 18.821], [1.803, 3.06, 22.61], [1.918, 3.175, 20.441], [4.551, 4.863, 19.12], [7.059, 3.056, 22.618], [5.888, 6.667, 18.781], [9.779, 3.06, 22.814], [8.75, 3.118, 19.146], [1.851, 9.9, 20.43], [9.773, 10.056, 22.801], [7.012, 8.306, 24.568], [9.69, 8.338, 19.184], [1.803, 10.053, 22.609], [1.808, 6.555, 22.61], [7.226, 3.253, 20.423], [7.163, 6.527, 20.506], [4.198, 1.31, 24.622], [1.849, 7.595, 17.322], [3.055, 6.555, 24.197], [0.912, 7.966, 15.682], [9.794, 4.822, 19.405], [1.972, 6.583, 20.492], [7.895, 5.799, 16.068], [1.753, 5.696, 16.385], [3.116, 8.285, 20.72], [0.394, 4.81, 23.095], [0.583, 4.858, 21.0], [1.76, 8.308, 24.566], [8.346, 8.132, 20.74], [0.568, 8.303, 20.986], [8.307, 10.055, 24.198], [7.01, 1.31, 24.577], [7.316, 7.22, 17.134], [5.816, 8.236, 20.956], [4.2, 4.802, 24.617], [0.393, 8.31, 23.091], [5.642, 8.307, 23.098], [0.584, 6.606, 18.905], [1.085, 9.191, 18.623], [0.89, 3.631, 18.81], [8.505, 6.39, 18.881], [8.844, 8.462, 17.385], [3.615, 10.385, 19.503], [4.981, 1.306, 18.654], [4.377, 8.61, 14.865], [3.112, 4.876, 20.641], [6.134, 9.615, 18.796], [0.295, 3.656, 15.43], [3.556, 2.77, 19.334], [6.205, 8.246, 15.8], [2.355, 3.668, 16.775], [4.033, 0.193, 14.893], [5.407, 4.896, 14.703], [7.829, 3.103, 16.433], [8.96, 10.24, 19.607], [9.549, 1.336, 15.11], [8.905, 9.235, 14.586], [10.347, 1.095, 17.731], [0.171, 5.91, 14.908]]}, "structure_after_r2SCAN": {"cell_angstrom": [10.5, 10.5, 30.0], "elements": "O Si Si O O Si Si O O Si O O O O O O Si Si O O O O O Si O O O O O Si O O Si Si Si O O O O O Si O Si O O Si O Si O O O O O O Si Si Si O Si O Si O O O O O Si Si Si O O O O O Hf O O O O O Hf O Hf O Hf O O O O Hf O O O O O Hf O Hf Hf O Hf O O Hf Hf O O O O Hf O O Hf O O Hf Hf O Hf Hf O Hf Hf O O O Hf O O O O Hf O Hf O O Hf Hf O O O O O O Bi Bi O O O O O Bi O Rb Rb O O Rb Rb Bi", "tags": "1000100101101101111100110000111110100111001011001001100111001011001001112222122121212212112222211222212112121122122112121111112121122112221111111111111111111111", "positions_angstrom": [[1.208, 3.207, 10.908], [0.858, 0.258, 6.764], [0.683, 7.931, 6.416], [0.767, 7.976, 8.046], [8.988, 3.442, 10.707], [5.648, 7.048, 6.671], [1.409, 3.101, 6.829], [3.991, 5.896, 12.516], [6.904, 7.275, 5.619], [3.784, 0.94, 11.689], [9.199, 6.624, 12.025], [8.52, 2.298, 8.292], [3.747, 2.006, 12.893], [5.292, 0.347, 11.596], [2.857, 6.079, 8.136], [0.189, 9.515, 12.266], [2.373, 6.196, 12.357], [3.233, 1.586, 14.405], [8.057, 10.043, 11.662], [1.912, 8.841, 10.317], [10.346, 3.455, 6.571], [1.143, 9.414, 5.882], [2.779, 10.277, 12.219], [9.628, 10.138, 11.189], [4.306, 6.373, 6.015], [8.108, 4.556, 7.07], [7.948, 8.412, 7.703], [8.141, 2.042, 5.819], [10.071, 1.16, 10.94], [7.88, 2.772, 9.698], [3.691, 2.807, 15.336], [2.035, 6.046, 10.762], [5.101, 6.84, 11.7], [8.178, 8.204, 6.082], [6.698, 0.076, 10.876], [1.36, 10.481, 8.287], [1.685, 6.778, 5.888], [3.239, 1.617, 10.302], [6.435, 9.479, 9.707], [2.126, 7.78, 12.733], [8.206, 0.493, 6.372], [6.148, 6.028, 7.819], [10.273, 2.692, 11.419], [6.993, 0.261, 7.467], [1.585, 5.307, 13.402], [1.739, 9.098, 11.911], [1.627, 2.932, 8.416], [8.802, 3.104, 6.895], [9.907, 9.384, 9.787], [5.395, 8.51, 7.4], [6.852, 3.969, 9.321], [10.176, 2.83, 12.996], [4.487, 6.719, 10.16], [9.749, 0.4, 6.886], [2.838, 5.842, 6.542], [2.408, 2.956, 9.847], [8.08, 6.233, 11.062], [6.565, 6.039, 11.548], [6.639, 9.308, 8.136], [1.596, 1.596, 6.196], [0.086, 2.212, 14.471], [2.412, 4.269, 6.256], [5.279, 8.167, 12.527], [7.116, 1.535, 10.333], [9.667, 7.594, 5.893], [8.064, 9.692, 5.377], [3.237, 5.781, 9.685], [0.899, 9.18, 9.137], [7.376, 5.182, 8.387], [8.255, 6.075, 9.46], [1.589, 1.497, 14.417], [3.488, 4.167, 9.802], [4.319, 6.517, 22.77], [3.989, 8.266, 24.581], [2.841, 10.017, 24.155], [6.798, 4.767, 24.535], [5.656, 4.824, 20.898], [9.242, 8.27, 24.578], [6.841, 10.02, 22.576], [3.06, 6.622, 18.852], [0.177, 1.267, 23.049], [8.208, 4.859, 20.866], [5.434, 4.766, 23.057], [3.982, 4.655, 17.231], [2.844, 3.017, 24.153], [1.546, 4.772, 24.531], [6.044, 1.277, 20.599], [6.847, 6.511, 22.574], [0.921, 1.25, 20.764], [7.044, 9.833, 20.413], [4.317, 3.017, 22.762], [4.315, 10.02, 22.771], [9.568, 6.521, 22.765], [1.544, 1.267, 24.521], [9.242, 4.772, 24.582], [4.295, 8.355, 19.135], [3.452, 8.472, 17.139], [8.097, 6.517, 24.158], [5.432, 1.269, 23.06], [9.24, 1.263, 24.577], [8.095, 3.018, 24.163], [5.89, 3.415, 18.786], [1.591, 3.021, 22.569], [1.715, 3.138, 20.408], [4.356, 4.838, 19.109], [6.847, 3.018, 22.577], [5.696, 6.626, 18.741], [9.567, 3.021, 22.773], [8.551, 3.078, 19.095], [1.655, 9.858, 20.386], [9.561, 10.017, 22.76], [6.8, 8.267, 24.527], [9.489, 8.305, 19.134], [1.591, 10.014, 22.568], [1.596, 6.517, 22.569], [7.035, 3.218, 20.376], [6.968, 6.492, 20.47], [3.986, 1.272, 24.581], [1.659, 7.53, 17.281], [2.844, 6.516, 24.156], [0.755, 7.873, 15.619], [9.595, 4.782, 19.357], [1.764, 6.552, 20.46], [7.746, 5.714, 16.053], [1.585, 5.613, 16.383], [2.919, 8.25, 20.7], [0.182, 4.771, 23.054], [0.376, 4.816, 20.957], [1.548, 8.269, 24.525], [8.146, 8.1, 20.698], [0.366, 8.266, 20.938], [8.095, 10.016, 24.157], [6.798, 1.271, 24.536], [7.158, 7.142, 17.102], [5.609, 8.198, 20.909], [3.988, 4.763, 24.576], [0.181, 8.271, 23.05], [5.43, 8.268, 23.057], [0.389, 6.561, 18.856], [0.9, 9.141, 18.576], [0.699, 3.59, 18.775], [8.31, 6.362, 18.849], [8.668, 8.413, 17.328], [3.413, 10.334, 19.441], [4.792, 1.276, 18.623], [4.217, 8.634, 14.884], [2.903, 4.848, 20.61], [5.937, 9.585, 18.756], [0.217, 3.563, 15.406], [3.375, 2.727, 19.342], [6.025, 8.167, 15.782], [2.212, 3.592, 16.761], [3.998, 0.24, 14.927], [5.292, 4.906, 14.69], [7.639, 2.984, 16.323], [8.751, 10.203, 19.551], [9.476, 1.243, 15.026], [8.816, 9.137, 14.532], [10.164, 1.067, 17.693], [0.096, 5.816, 14.824]]}, "run_times": ["melt and quench of 2 cells with the learned potential PET-MAD, 64 runs (160 atoms): 1,852 to 6,949 s each on 4 vCPUs (AMD EPYC, Intel Xeon).", "r²SCAN relaxation, 125 runs (160 atoms): 99 to 931 s each on 16 vCPUs (AMD EPYC, Intel Xeon).", "HSE06 single point, 3 runs (160 atoms): 389 to 431 s each on 16 vCPUs (AMD EPYC)."]}